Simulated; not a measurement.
{"formula": "BaRuB", "space_group": "P4/nmm", "property": "relaxed structure and formation energy", "method": {"name": "r²SCAN+rVV10", "program": "dft", "known_error": "On layered crystals in our tests, it missed measured formation enthalpies by 0.08 eV per atom and volumes by 1.9% on average. Its competing phases and elements may have used any of our builds. Put on one zero, their energies agreed within 0.13 meV per atom in nine of ten, but about one magnetic run in fifty ended in another state."}, "notes": ["A learned potential took the relaxation's first steps, and DFT finished it. No distortion of lower symmetry was looked for, except any that an order of spins or orbitals brings, so the crystal may be unstable against one.", "In our tests the cohesive energies of 22 transition metals missed by 0.4 eV per atom on average, and a compound carries its elements' errors in proportion.", "The states at the Fermi level are averaged over about 0.1 eV.", "The formation energy is relative to bcc Ba, hcp Ru and α-rhombohedral B.", "Our list of phases has no other structure of this formula, so none was compared."], "structure": {"origin_choice": 2, "cell": {"a": 4.052, "c": 9.221}, "sites": [["Ba", "2c", 0.25, 0.25, 0.2789], ["Ru", "2a", 0.75, 0.25, 0], ["B", "2c", 0.25, 0.25, 0.9353]], "relaxed_in": "r²SCAN+rVV10", "before_relaxation": {"source": "a calculated one from the Alexandria database", "space_group": "P4/nmm", "origin_choice": 2, "cell": {"a": 4.097, "c": 9.517}, "sites": [["Ba", "2c", 0.25, 0.25, 0.2725], ["Ru", "2a", 0.75, 0.25, 0], ["B", "2c", 0.25, 0.25, 0.9386]]}}, "values": {"formation_energy_eV_per_atom": -0.283, "energy_above_hull_meV_per_atom": 0, "cohesive_energy_eV_per_atom": 5.36, "band_gap_eV": 0.0, "states_at_fermi_level_per_eV_per_atom": 0.54, "unenhanced_sommerfeld_coefficient_mJ_per_K2_per_mol_of_atoms": 1.26, "density_g_per_cm3": 5.47, "volume_Å3_per_atom": 25.23, "magnetic_order": "antiferromagnetic", "kind_of_order_is_decided_in_this_method": false, "net_moment_μB_per_formula_unit": 0.0, "dimensions_of_bonding": 2, "is_polar": false, "nearest_neighbours_Å": {"Ru–B": 2.11, "Ba–B": 3.17}, "neighbours": {"Ba": "5 B (1 at 3.17 and 4 at 3.48 Å), 4 Ru at 3.27 Å and 4 Ba at 4.05 Å", "Ru": "4 B at 2.11 Å, 4 Ru at 2.86 Å and 4 Ba at 3.27 Å", "B": "4 Ru at 2.11 Å and 5 Ba (1 at 3.17 and 4 at 3.48 Å)"}, "lowest_mixture_of_other_formulas": [{"formula": "BaRu2B2", "space_group": "I4/mmm", "share_of_atoms": 0.833, "formation_energy_eV_per_atom": -0.337, "structure_is_from": "Alexandria"}, {"formula": "Ba", "share_of_atoms": 0.167}], "energy_above_that_mixture_meV_per_atom": -3}, "notes_on_the_results": {"notes": ["The hull is built from a list of measured and predicted phases of these elements, in the same method. Most of those were relaxed by a learned potential and then loosely by DFT, which in a few left the potential's cell as it was. Unlike the crystal, the competing phases and elements weren't searched for opposed orders of spins that no one atom holds, which could lower some of them.", "The strongest bonds, judged by their lengths, form layers, and the shortest contact between those is Ba–Ba at 4.98 Å.", "The relaxed crystal is itself among the listed phases, one from Alexandria.", "The magnetic order is undecided, since the lowest states are too close to rank with confidence. Each spin is spread over several atoms or lies between them. The spin density's absolute value adds up to 0.66 μB per formula unit, and the moments within atomic spheres, without their signs, to 0.11. The state that counts as parallel spins has a net moment of 0.78 μB per formula unit. DFT often gives a metal weak moments that the real one lacks, so this one's may not be real."]}, "run_times": {"relaxation_and_ground_state": ["The learned potential PET-MAD, first guess at the structure, which DFT may not use (6 atoms): 13 s on 4 vCPUs (AMD EPYC).", "r²SCAN+rVV10 single point, 38 runs: from 4 s (6 atoms, 216 k-points, light settings) to 4.5 min (12 atoms, 288 k-points, spin-polarised) on 4 vCPUs, summing to 25 min.", "r²SCAN+rVV10 relaxation, 4 runs: from 19 s (6 atoms, 256 k-points, 9 steps) to 2.0 min (12 atoms, 288 k-points, spin-polarised, 4 steps) on 4 vCPUs (Intel Xeon), summing to 4.0 min.", "r²SCAN+rVV10 relaxation (6 atoms, 576 k-points, spin-polarised, 5 steps): 29 s on 16 vCPUs (Intel Xeon).", "r²SCAN+rVV10 single point with band energies (12 atoms, 288 k-points, bands at 100 k-points, spin-polarised): 6.5 min on 4 vCPUs (Intel Xeon).", "Together these used 2.5 vCPU-hours."]}}